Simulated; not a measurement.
{"formula": "Mn2O(BO3)", "space_group": "P2_1/c", "property": "refractive index and optical absorption", "method": {"name": "r²SCAN+U by independent particles, moved to HSE06's gap, without excitons, local fields, phonons or spin–orbit coupling", "program": "dft", "known_error": "We have no test on magnets, and in our tests on 54 other crystals with direct gaps over 1.2 eV, it missed the refractive index measured below the gap by 3% on average."}, "notes": ["In a magnet one shift for all transitions is crude, and those within an ion's own shell, which colour many such crystals, are missing.", "The onsets share the error of HSE06's gap. In our tests on 44 magnetic insulators of 3d metals, HSE06 missed the measured gap, mostly an edge of absorption, by 0.7 eV on average, and was usually too wide.", "Coordinates of k are in the reciprocal axes of the conventional cell.", "The remaining notes are on the crystal's structure and ground state.", "In our tests on oxides, the gap in r²SCAN with a U missed measured ones by 0.5 eV on average, and was about as often too wide as too narrow.", "r²SCAN+U can choose the wrong magnetic order, or give one to a crystal that really has none.", "With a U, an order of the d orbitals can distort a crystal far more than it really does."], "values": {"refractive_index_at_long_wavelengths": 2.05, "electronic_permittivity": 4.19, "refractive_index_at_589_nm": 2.24, "refractive_index_at_589_nm_by_polarisation": {"along a": 1.98, "along b": 2.14, "perpendicular to the ab plane": 2.55}, "birefringence_at_long_wavelengths": 0.305, "birefringence_at_589_nm": 0.573, "abbe_number": null, "onset_of_direct_absorption_at_1_per_μm_eV": 2.51, "onset_above_band_gap_eV": 0.0, "onset_of_direct_absorption_at_10_per_μm_eV": 2.63, "direct_absorption_at_589_nm_per_μm": 0, "efficiency_of_an_ideal_solar_cell_0.5_μm_thick_by_direct_absorption_percent": 12.1}, "structure": {"cell": {"a": 3.263, "b": 9.521, "c": 9.801, "beta": 108.5}, "sites": [["Mn", "4e", 0.1042, 0.0975, 0.3258], ["Mn", "4e", 0.2798, 0.616, 0.5601], ["B", "4e", 0.4401, 0.1714, 0.6355], ["O", "4e", 0.1048, 0.5115, 0.3869], ["O", "4e", 0.3549, 0.0323, 0.6288], ["O", "4e", 0.3669, 0.2459, 0.5083], ["O", "4e", 0.4078, 0.739, 0.7324]], "relaxed_in": "r²SCAN+U (U = 1.7 eV on Mn)", "starting_structure": "a guess, made by putting other elements into another crystal's structure, and relaxing or resizing it with learned potentials"}, "ground_state": {"method": "r²SCAN+U", "program": "dft", "energy_above_hull_meV_per_atom": 0, "magnetic_order": "antiferromagnetic"}, "notes_on_the_results": {"notes": ["Every transition is moved up by 1.19 eV, which makes the least direct gap 2.51 eV, as in HSE06. That is also its band gap.", "The transition across r²SCAN+U's least direct gap, at a point near k = (0, 0.5, 0.17), is weak: its Kane energy 2|p|²/m is 0.02 eV, as a mean over polarisations. No transition at that point up to 3.0 eV higher has a mean Kane energy of 1 eV.", "The polarisations' onsets lie close together: their spread, from where one reaches 1 per μm to where all do, is 0.08 eV.", "Up to 10 eV, the mean ε₂, smoothed by 0.1 eV, has 6 peaks, of which the lowest in energy and the most prominent are 4.5 at 2.8 eV, 2.5 at 5.1 eV, 2.5 at 5.7 eV and 3.1 at 8.0 eV.", "The mean index rises by 0.5554 from 656 to 486 nm, for an Abbe number of 2.2, which doesn't count, since the crystal absorbs at or near those wavelengths.", "Sunlight (AM1.5G) offers 6.0 mA/cm² above the band gap of 2.51 eV, of which a film 500 nm thick on a mirror, with no reflection at its front, absorbs 6.0. With only the radiative loss of a perfect absorber with that gap, a film's efficiency would be 12.1%.", "The remaining notes are on the crystal's structure and ground state.", "The crystal's relaxation began in space group Pnma with 28 atoms in the primitive cell, and didn't keep that symmetry."]}, "run_times": {"this_property": ["HSE06 single point with band energies (28 atoms, 45 k-points, bands at 9 k-points, spin-polarised): 1.8 min on 16 vCPUs (AMD EPYC).", "r²SCAN+U single point with independent-particle optics (28 atoms, 144 k-points, 72-point k-mesh for the optics, 224 bands, k·p interpolation between the k-points, spin-polarised): 2.0 min on 16 vCPUs (AMD EPYC).", "r²SCAN+U single point with independent-particle optics (28 atoms, 144 k-points, 1 k-point for the optics, 75 empty bands, spin-polarised): 2.0 min on 16 vCPUs (AMD EPYC).", "Together these used 92 vCPU-minutes."]}}